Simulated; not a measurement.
{"formula": "Cs2Yb2SbP", "space_group": "P4mm", "property": "relaxed structure and formation energy", "method": {"name": "r²SCAN+rVV10", "program": "our DFT code", "known_error": "On compounds with a large volume per atom in our tests, it missed measured formation enthalpies by 0.06 eV per atom and volumes by 1.7% on average. Its competing phases and elements may have used any of our builds. Put on one zero, their energies agreed within 0.13 meV per atom in nine of ten, but about one magnetic run in fifty ended in another state."}, "notes": ["A learned potential took the relaxation's first steps, and DFT finished it. No distortion of lower symmetry was looked for, except any that an order of spins or orbitals brings, so the crystal may be unstable against one.", "The hull is built from a list of measured and predicted phases of these elements, in the same method. Most of those were relaxed by a learned potential and then loosely by DFT, which in a few left the potential's cell as it was.", "A label such as Cs1 counts that element's sites, in the structure's order.", "The formation energy is relative to bcc Cs, fcc Yb, rhombohedral Sb and black P (measured enthalpies usually start from red P or else from white P, which lies higher).", "Our list of phases has no other structure of this formula, so none was compared.", "r²SCAN binds trivalent Yb too weakly, by about 0.6 eV for each Yb atom beyond its usual error, and divalent YbCl₂ by 0.4, in our tests against measurement."], "caution": "Some of these results are doubtful; see the notes after them.", "values": {"formation_energy_eV_per_atom": -0.961, "energy_above_hull_meV_per_atom": 93, "cohesive_energy_eV_per_atom": 3.03, "band_gap_eV": 0.0, "states_at_fermi_level_per_eV_per_atom": 0.17, "unenhanced_sommerfeld_coefficient_mJ_per_K2_per_mol_of_atoms": 0.41, "density_g_per_cm3": 5.67, "volume_Å3_per_atom": 37.3, "magnetic_order": "none", "formation_energy_with_spin_orbit_eV_per_atom": -0.943, "band_gap_with_spin_orbit_eV": 0.0, "states_at_fermi_level_with_spin_orbit_per_eV_per_atom": null, "dimensions_of_bonding": 3, "is_polar": true, "nearest_neighbours_Å": {"Yb–P": 2.86, "Yb–Sb": 3.11, "Cs–Sb": 3.78, "Cs–P": 3.87}, "neighbours": {"Cs1": "1 Sb at 3.78 Å, 4 Yb at 3.93 Å, 4 P at 4.01 Å and 4 Cs at 4.23 Å", "Cs2": "1 P at 3.87 Å, 4 Sb at 3.97 Å, 4 Cs at 4.23 Å and 4 Yb at 4.23 Å [1 more P at 4.63 Å]", "Yb": "2 P at 2.86 Å, 2 Sb at 3.11 Å, 4 Yb at 3.63 Å and 2 Cs at 3.93 Å", "Sb": "4 Yb at 3.11 Å and 5 Cs (1 at 3.78 and 4 at 3.97 Å) [1 more Cs at 4.73 Å]", "P": "4 Yb at 2.86 Å and 5 Cs (1 at 3.87 and 4 at 4.01 Å)"}, "lowest_mixture_of_other_formulas": [{"formula": "Yb4P3", "space_group": "I-43d", "share_of_atoms": 0.389, "formation_energy_eV_per_atom": -1.558, "structure_is_by_analogy": true}, {"formula": "CsYbSb", "space_group": "P4/nmm", "share_of_atoms": 0.333, "formation_energy_eV_per_atom": -0.96, "structure_is_by_analogy": true}, {"formula": "Cs3Sb", "space_group": "Pmmn", "share_of_atoms": 0.222, "formation_energy_eV_per_atom": -0.578, "structure_is_from": "our own calculations"}, {"formula": "Cs", "share_of_atoms": 0.056}], "energy_above_that_mixture_meV_per_atom": 93}, "structure": {"cell": {"a": 5.13, "c": 8.502}, "sites": [["Cs", "1a", 0, 0, 0], ["Cs", "1b", 0.5, 0.5, 0.2549], ["Yb", "2c", 0.5, 0, 0.6504], ["Sb", "1a", 0, 0, 0.4441], ["P", "1b", 0.5, 0.5, 0.8]], "relaxed_in": "r²SCAN+rVV10", "before_relaxation": {"source": "a calculated one from the Open Quantum Materials Database", "space_group": "P4mm", "cell": {"a": 5.232, "c": 8.619}, "sites": [["Cs", "1a", 0, 0, 0], ["Cs", "1b", 0.5, 0.5, 0.2704], ["Yb", "2c", 0.5, 0, 0.655], ["Sb", "1a", 0, 0, 0.4469], ["P", "1b", 0.5, 0.5, 0.8069]]}}, "notes_on_the_results": {"notes": ["The values with spin–orbit coupling rest on a further run, with no atom moved. All the others leave it out. In our tests on six compounds, our DFT code and VASP differed by 0.01 eV per atom on average in the coupling's effect on the formation energy. The states vary steeply with energy near the Fermi level, so their average can be far from the density at that level itself.", "The states at the Fermi level are averaged over about 0.1 eV. Its bands overlap so little that this average may be what gives it most of them, so they and the Sommerfeld coefficient are only rough.", "No lower state came from starting with parallel spins.", "Any gap is under 0.05 eV, as the valence and conduction bands touch or nearly do. r²SCAN puts ytterbium's filled 4f states too high, which often closes a gap. In that functional the crystal's electrons nearly fill whole bands, so the real one may well be a semiconductor.", "With spin–orbit coupling it has no gap, as the valence and conduction bands touch."]}, "run_times": {"relaxation_and_ground_state": ["The learned potential PET-MAD, first guess at the structure, which DFT may not use (6 atoms): 15 s on 4 vCPUs (AMD EPYC).", "Our DFT code, r²SCAN+rVV10 single point, 3 runs (6 atoms): from 14 s (150 k-points, light settings) to 31 s (150 k-points, spin-polarised, light settings) on 4 vCPUs (Intel Xeon), summing to 65 s.", "Our DFT code, r²SCAN+rVV10 relaxation, 2 runs (6 atoms): 33 s (150 k-points, 4 steps) and 42 s (72 k-points, 6 steps) on 4 vCPUs (Intel Xeon).", "Our DFT code, r²SCAN+rVV10 relaxation (6 atoms, 384 k-points, 2 steps): 12 s on 16 vCPUs (Intel Xeon).", "Our DFT code, r²SCAN+rVV10 single point (6 atoms, 150 k-points, spin-polarised, light settings): 21 s on 4 vCPUs (AMD EPYC).", "Our DFT code, r²SCAN+rVV10 single point with band energies, 2 runs (6 atoms, 192 k-points): 6 s (bands at 124 k-points) and 13 s (bands at 334 k-points) on 16 vCPUs.", "Our DFT code, r²SCAN+rVV10 single point with band energies (6 atoms, 192 k-points, bands at 21 k-points): 23 s on 4 vCPUs (Intel Xeon).", "Our DFT code, r²SCAN+rVV10 single point with density of states (6 atoms, 108 k-points, 864-point k-mesh for the density of states): 61 s on 4 vCPUs (Intel Xeon).", "Our DFT code, r²SCAN+rVV10+SOC single point with density of states (6 atoms, 108 k-points, 864-point k-mesh for the density of states): 37 s on 16 vCPUs (Intel Xeon).", "Our DFT code, r²SCAN+rVV10+SOC single point with band energies (6 atoms, 108 k-points, bands at 13 k-points): 14 s on 16 vCPUs (Intel Xeon).", "Together these used 39 vCPU-minutes."]}}